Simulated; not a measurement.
{"formula": "Cs3KPu2Br9", "space_group": "P-1", "property": "Bader charges", "method": {"name": "r²SCAN+U (U = 1 eV on Pu), with Bader's analysis of the density", "program": "our DFT code", "known_error": "In our tests on over 100 crystals, our DFT code's and VASP's mean charges of an element differed by 0.01 e in the median, and by about 0.3 e at most, in perchlorates, where our DFT code's match a calculation with all the electrons."}, "notes": ["A Bader charge is not an oxidation state: in a salt it's usually smaller, and in an alloy it also counts how the atoms share the space.", "Our own script averages the atoms' charges, and gives any maximum of the density on a bond between two like atoms of a non-metal or metalloid to those atoms.", "Electrons between the atoms, as in an electride, count as an atom's unless the density has a maximum there.", "The values leave out spin–orbit coupling.", "The remaining notes are on the crystal's structure and ground state.", "In our tests, r²SCAN+U put plutonium's dihalides, Pu₂Cl₅ and Pu₂Br₅ 40 to 110 meV per atom below mixtures of the metal and the trihalide. That is doubtful, since a study of the phase diagram of Pu and PuCl₃ found no lower chloride (Los Alamos report LADC-5728).", "The ground state's moments on plutonium are the spins alone, without the orbital moments that spin–orbit coupling brings. The real moments on plutonium, and their order, may be quite different, and in many such metals they vanish.", "An order of f orbitals can distort a crystal far more here than it really does.", "r²SCAN+U can choose the wrong magnetic order, or give one to a crystal that really has none."], "caution": "The crystal's structure or ground state is in some doubt; see the notes after the results.", "structure": {"cell": {"a": 8.283, "b": 8.41, "c": 10.395, "alpha": 90.08, "beta": 90.39, "gamma": 119.36}, "sites": [["Cs", "1a", 0, 0, 0], ["Cs", "2i", 0.3344, 0.6585, 0.3477], ["K", "1b", 0, 0, 0.5], ["Pu", "2i", 0.3312, 0.6712, 0.8316], ["Br", "1c", 0, 0.5, 0], ["Br", "1d", 0.5, 0, 0], ["Br", "1e", 0.5, 0.5, 0], ["Br", "2i", 0.1023, 0.7941, 0.7034], ["Br", "2i", 0.2086, 0.3599, 0.6635], ["Br", "2i", 0.3602, 0.1184, 0.337]], "relaxed_in": "r²SCAN+U (U = 1 eV on Pu)", "starting_structure": "a calculated one from the Alexandria database"}, "values": {"mean_charges_e": {"Cs": 0.89, "K": 0.83, "Pu": 1.74, "Br": -0.78}, "mean_basin_volumes_Å3": {"Cs": 45.4, "K": 20.2, "Pu": 23.0, "Br": 46.1}}, "ground_state": {"method": "r²SCAN+U", "program": "our DFT code", "energy_above_hull_meV_per_atom": 6, "magnetic_order": "antiferromagnetic", "kind_of_order_is_decided_in_this_method": false}, "notes_on_the_results": {"notes": ["The basins leave out 2% of the cell, where the density is under 0.001 electrons per bohr³.", "The remaining notes are on the crystal's structure and ground state.", "The crystal's relaxation began in space group P-3m1 with 15 atoms in the primitive cell, and didn't keep that symmetry.", "The lowest calculated mixture of competing phases rests on the fitted energy of Pu, with which that metal's compounds can be off by 1 eV for each of its atoms. Alloys and other metal-rich compounds of Pu are left out in r²SCAN+U, and one of them might lower the mixture.", "The magnetic order is undecided, since the lowest states are too close to rank with confidence.", "The ground state's Fermi level lies about 0.1 eV above a gap of about 0.9 eV, with 2 electrons between them for every 30 atoms, and about 0.1 eV below a gap of about 0.7 eV, with 2 holes between them for every 30 atoms.", "The crystal comes out as a metal with its U, which suits insulators: a U favours moments, and an order of charges or orbitals that would open a gap can be missed."]}, "run_times": {"this_property": ["Our DFT code, r²SCAN+U single point with Bader charges (30 atoms, 72 k-points, spin-polarised): 6.4 min on 16 vCPUs (Intel Xeon)."]}}